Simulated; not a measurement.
{"formula": "Cs2TlIrCl6", "space_group": "Fm-3m", "property": "Bader charges", "method": {"name": "r²SCAN+rVV10, with Bader's analysis of the density", "program": "our DFT code", "known_error": "In our tests on over 100 crystals, our DFT code's and VASP's mean charges of an element differed by 0.01 e in the median, and by about 0.3 e at most, in perchlorates, where our DFT code's match a calculation with all the electrons."}, "notes": ["A Bader charge is not an oxidation state: in a salt it's usually smaller, and in an alloy it also counts how the atoms share the space.", "Our own script averages the atoms' charges, and gives any maximum of the density on a bond between two like atoms of a non-metal or metalloid to those atoms.", "The values leave out spin–orbit coupling.", "The remaining notes are on the crystal's structure and ground state.", "In our tests on compounds of Rh, Ir, Pd, Pt or Au with oxygen or a halogen, the gap in r²SCAN+rVV10 was typically 30 to 50% narrower than HSE06's, which may itself be too wide.", "With spin–orbit coupling a gap in r²SCAN+rVV10 is usually too narrow, so it needn't be nearer the real one than the gap without."], "structure": {"cell": {"a": 10.602}, "sites": [["Cs", "8c", 0.25, 0.25, 0.25], ["Tl", "4a", 0, 0, 0], ["Ir", "4b", 0.5, 0.5, 0.5], ["Cl", "24e", 0.278, 0, 0]], "relaxed_in": "r²SCAN+rVV10", "starting_structure": "a calculated one from the Open Quantum Materials Database"}, "values": {"mean_charges_e": {"Cs": 0.88, "Tl": 0.79, "Ir": 1.03, "Cl": -0.6}, "mean_basin_volumes_Å3": {"Cs": 38.8, "Tl": 26.9, "Ir": 14.9, "Cl": 29.8}}, "ground_state": {"method": "r²SCAN+rVV10", "program": "our DFT code", "energy_above_hull_meV_per_atom": 0, "magnetic_order": "none"}, "run_times": {"this_property": ["Our DFT code, r²SCAN+rVV10 single point with Bader charges (10 atoms, 5×5×5 k-mesh): 17 s on 4 vCPUs (Intel Xeon)."]}}